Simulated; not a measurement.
{"formula": "BaSnO3", "space_group": "Pm-3m", "property": "the elastic constants, and the bulk, shear and Young's moduli", "method": {"name": "small strains, starting from the crystal as relaxed in rev-vdW-DF2", "program": "VASP 6.6.1", "run_in": "rev-vdW-DF2", "as_run": ["VASP strained the relaxed crystal, in rev-vdW-DF2."], "in_general": "The cell is strained slightly along each independent direction, its atoms are relaxed, and the elastic constants are read from the stresses, in the ground state's own method and magnetic order. The moduli are Hill's means for a dense polycrystal at 0 K. They say how a perfect crystal gives at first, and nothing of when it yields or breaks. Our DFT code, VASP or ABINIT gives the forces and stresses, and our own scripts fit the constants to them. Outside our DFT code they also relax the atoms, and they correct VASP's stress for its cutoff."}, "notes": ["VASP strained the relaxed crystal, in rev-vdW-DF2."], "structure": {"cell": {"a": 4.147}, "sites": [["Ba", "1a", 0, 0, 0], ["Sn", "1b", 0.5, 0.5, 0.5], ["O", "3c", 0, 0.5, 0.5]], "relaxed_in": "rev-vdW-DF2", "starting_structure": "a measured one from the Crystallography Open Database"}, "values": {"bulk_modulus_in_GPa": 144, "shear_modulus_in_GPa": 95, "Young's_modulus_in_GPa": 234}, "notes_on_the_results": {"notes": ["Elastic constants in GPa (atoms relaxed under strains of about 1%): C₁₁ = 272, C₁₂ = 80.1, C₄₄ = 94.9.", "A polycrystal, by Hill's mean: bulk modulus 144 GPa, shear modulus 95.2 GPa, Young's modulus 234 GPa, Poisson's ratio 0.23."]}, "run_times": {"this_calculation": ["The learned potential PET-OMat, finite-difference Hessian to precondition DFT's relaxation, 2 runs (5 atoms): 1 s each on 4 vCPUs (AMD EPYC).", "VASP, rev-vdW-DF2 relaxation in a fixed cell for the elastic constants, 2 runs (5 atoms, 686 k-points, 1 step): 1.7 to 2.6 min each on 16 vCPUs (AMD EPYC).", "Together these used 69 vCPU-minutes."]}}